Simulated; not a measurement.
{"formula": "Cr2GeC", "space_group": "P6_3/mmc", "property": "the elastic constants, and the bulk, shear and Young's moduli, in a hybrid", "method": {"name": "small strains in a hybrid, starting from the crystal as relaxed in HSEsol", "program": "dft", "run_in": "HSEsol", "in_general": "The crystal is strained slightly along each independent direction, in the hybrid that relaxed it and its own magnetic order. Each cell's atoms are relaxed on a coarse k-mesh, and r²SCAN's change of stress on a fine one corrects for that, except in a magnetic or correlated insulator, or where a strain nearly closes r²SCAN's gap. The moduli are Hill's means at 0 K. The DFT code relaxes the crystal and each strained cell's atoms, and gives the stresses. Our own scripts combine them and fit the constants.", "caveats": ["Those differ slightly, which adds to the error of any difference between the runs, and can by itself fail a check."]}, "caution": "Some of these results are doubtful; see the notes after them.", "structure": {"cell": {"a": 3, "c": 12.268}, "sites": [["Cr", "4f", "1/3", "2/3", 0.5844], ["Ge", "2c", "1/3", "2/3", 0.25], ["C", "2a", 0, 0, 0]], "relaxed_in": "HSEsol", "starting_structure": "a calculated one from the Materials Project"}, "values": {"bulk_modulus_in_GPa": 148, "shear_modulus_in_GPa": 102, "Young's_modulus_in_GPa": 248}, "notes_on_the_results": {"notes": ["The DFT code strained the relaxed crystal in HSEsol. Its largest moment is 2.28 μB. Its stresses are corrected for a coarse k-mesh by runs of r²SCAN. r²SCAN has next to no gap there, so that correction is rough. HSE06 is poor for d metals. In a magnetic alloy or element, HSEsol has several states of the d orbitals, and one of lower symmetry may lie below this one. In our tests in HSE06 one did in four of eight such metals, by 0.04 to 0.21 eV per atom.", "Elastic constants in GPa (atoms relaxed under strains of about 2%, x along a and y in the plane of a and b): C₁₁ = 298, C₁₂ = 117, C₁₃ = 67.0, C₃₃ = 248, C₄₄ = 111.", "A polycrystal, by Hill's mean: bulk modulus 148 GPa, shear modulus 102 GPa, Young's modulus 248 GPa, Poisson's ratio 0.22.", "With 243 k-points on the coarse mesh in place of 128, the bulk and shear moduli are 155 and 101 GPa, and single strains' stiffnesses move by up to 5%.", "Held at the hybrid's lattice and not its own, and with its atoms relaxed, r²SCAN gives a bulk modulus of 99.2 GPa and a shear modulus of 82.2 GPa."], "on_the_method": {"caveats": ["The DFT code strained the relaxed crystal in HSEsol. Its largest moment is 2.28 μB. Its stresses are corrected for a coarse k-mesh by runs of r²SCAN.", "With 243 k-points on the coarse mesh in place of 128, the bulk and shear moduli are 155 and 101 GPa, and single strains' stiffnesses move by up to 5%.", "r²SCAN has next to no gap there, so that correction is rough. HSE06 is poor for d metals. In a magnetic alloy or element, HSEsol has several states of the d orbitals, and one of lower symmetry may lie below this one. In our tests in HSE06 one did in four of eight such metals, by 0.04 to 0.21 eV per atom."]}}, "run_times": {"this_calculation": ["r²SCAN relaxation in a fixed cell for the elastic constants, 5 runs (8 atoms, 2,904 k-points, spin-polarised): from 86 s (3 steps) to 27 min (4 steps) on 16 vCPUs, summing to 38 min.", "HSEsol relaxation in a fixed cell for the elastic constants, 5 runs (8 atoms, 128 k-points, spin-polarised): from 2.7 min (5 steps) to 6.5 min (6 steps) on 16 vCPUs (AMD EPYC), summing to 22 min.", "r²SCAN single point for the elastic constants, 9 runs (8 atoms, spin-polarised): from 10 s (128 k-points) to 25 s (243 k-points) on 4 vCPUs (Intel Xeon), summing to 2.2 min.", "r²SCAN single point for the elastic constants, 5 runs (8 atoms, 2,904 k-points, spin-polarised): 30 s to 1.9 min each on 16 vCPUs (AMD EPYC), summing to 5.2 min.", "HSEsol single point for the elastic constants, 4 runs (8 atoms, 243 k-points, spin-polarised): 2.8 to 5.8 min each on 16 vCPUs, summing to 18 min.", "Together these used 22 vCPU-hours."]}}